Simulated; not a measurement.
{"fragment": "AlH2I", "formula": "AlH2I", "face": "γ-TiAl(110)", "about": "Part of a network of reactions for the thermal atomic layer deposition of TiAl on itself. The slab was cut from the crystal at rev-vdW-DF2's lattice (a = 2.808, c = 4.064 Å), and is 8.4 Å thick, with its lowest 57% of atoms held and Al outermost. Its indices are those of the usual four-atom cell, whose a is √2 times that one. In rev-vdW-DF2 it had the lowest surface energy, by only 1 to 3%, of 8 endings of 5 low-index faces that aren't polar, each in its smallest cell, at chemical potentials midway between those of the film's equilibria with its two neighbouring solids. In rev-vdW-DF2's tests of this slab with Cl, CO and an adatom, a finer k-mesh than the energies' moved an energy of adsorption by up to 0.02 eV (1.3%), a wider cell (where the site was the same) by 0.02 eV (1.4%), and more held layers by 0.09 eV (6.0%), where the percentages are of those energies' mean size. The film is taken to be this form of the crystal, though it may grow in another, or be amorphous. The clean slab has no moment in rev-vdW-DF2, but r²SCAN+rVV10 has a magnetic state that is 5 meV an atom lower, which isn't used.", "method": "Plane-wave PAW DFT. rev-vdW-DF2 made the structures and vibrations, from starts that learned potentials proposed, and r²SCAN+rVV10, optB88-vdW and RPBE are single points on those structures. optB88-vdW is close kin to rev-vdW-DF2, so their agreement shows little, and RPBE has no dispersion, so it binds large fragments too weakly. A star marks what is adsorbed. Each fragment is alone in its cell on a clean face, where a film that grows is crowded and rough. Energies are electronic, with no zero-point energy unless they say so. The slab is Al48Ti36, with its lowest 48 atoms held, in a cell of 1.37 nm² by 25 Å, with a dipole correction. Its k-mesh is 2×2 shifted for structures and 3×3 for energies, which are extrapolated from a Gaussian smearing of 0.2 eV. Each energy had a search for lower electronic states. rev-vdW-DF2's also tested for a magnet, and the other methods have spin only where it found one. Free molecules and solids were relaxed in rev-vdW-DF2 too, in cells and meshes of their own, and each method has one cutoff for them and the slab. Atoms count as bonded within 1.22 times the sum of their covalent radii plus 0.1 Å, and hollows of different stacking aren't told apart. Wavenumbers are with the slab held still, so by the reduced mass the stretch of a bond to one of its atoms is too low, by up to about half where that atom is much the lighter.", "search": "The learned potential PET-MAD relaxed 40 starts, which were made by docking it at random sites. It then tried 16 changes to the lowest. Another learned potential relaxed 96 more starts. DFT relaxed 6 of the proposed structures.", "known_errors": ["Against 9 binding energies of H, O and small molecules on Ru, Rh and Ir, derived from measurements, the mean absolute error was 0.33 eV (29% of the mean size) in rev-vdW-DF2, 0.49 (43%) in r²SCAN+rVV10, 0.33 (29%) in optB88-vdW and 0.29 (25%) in RPBE. In rev-vdW-DF2, all of them were too strong. RPBE's error is mostly that of NH₃ and two alkanes, which it binds too weakly or not at all. In rev-vdW-DF2, 7 differences between them of over 0.2 eV (0.61 on average) were 25% off, and 100% had the right sign. So rev-vdW-DF2 missed our pass mark (0.2 eV and 25%, with differences under 50% off and 85% right in sign). Trends between faces are barely tested. No measured case had a halogen, a precursor or a large ligand, or was on Mo or a compound.", "In all 26 whole reactions that were checked against tabulated enthalpies (of metal halides, carbonyls and RuO₄), all four methods put the way from the gaseous precursor to the film too far uphill, by a mean 1.6 to 1.9 eV a molecule (47% to 57% of the mean size). Their spread doesn't show this error, and how it's shared among the steps is unknown.", "A random 75 early fragments were searched again, about three times as hard and from another seed. In rev-vdW-DF2 that found a state over 0.1 eV lower (3% of a mean formation energy) in 6 of them, by at most 0.8 eV. The larger ones among them had had about 50 to 65 starts on PET-MAD, where later ones have 112."], "first_starts_that_became_something_else_on_PET-MAD": {"AlHI* + H*": 13, "AlI* + 2 H*": 5, "AlH* + H* + I*": 1}, "adsorption_energy_eV": {"reaction": "AlH2I(g) → AlH2I*", "rev-vdW-DF2": -2.26, "r²SCAN+rVV10": -2.5, "optB88-vdW": -2.19, "RPBE": -1.65, "range": "0.85 eV, 40% of their mean size (0.31 eV without RPBE)", "signs": "agree"}, "formation_energy_eV": {"reaction": "Al(solid) + HI(g) + 0.5 H2(g) → AlH2I*", "rev-vdW-DF2": -2.32, "r²SCAN+rVV10": -2.49, "optB88-vdW": -2.44, "RPBE": -1.77, "range": "0.72 eV, 32% of their mean size (0.17 eV without RPBE)", "signs": "agree"}, "desorption": {"about": "Whole, by detailed balance with an ideal gas, assuming that every collision sticks with no barrier, on 15 sites a nm². It may react sooner. The adsorbate's atoms vibrate harmonically on a rigid slab, with imaginary modes and those under 50 cm⁻¹ raised to that, which understates the entropy of what is loosely bound.", "°C": [200, 300, 400], "rev-vdW-DF2_zero_point_change_on_adsorbing_eV": 0.07, "free_energy_of_adsorption_at_10_Pa_eV": {"rev-vdW-DF2": [-0.9, -0.63, -0.37], "r²SCAN+rVV10": [-1.14, -0.87, -0.61], "optB88-vdW": [-0.84, -0.57, -0.3], "RPBE": [-0.3, -0.03, 0.24]}, "log10_rate_constant_per_s": {"rev-vdW-DF2": [-5.8, -1.8, 1.0], "r²SCAN+rVV10": [-8.4, -3.9, -0.8], "optB88-vdW": [-5.1, -1.2, 1.5], "RPBE": [0.6, 3.5, 5.5], "range": [9.0, 7.4, 6.3], "range_without_RPBE": [3.3, 2.7, 2.3]}}, "in_rev-vdW-DF2": {"bonded": "Al to 4 Al and 1 Ti; H to 1 Al and 2 Ti; H to 1 Al", "bonds_to_the_slab_Å": {"Al1–Ti(s)": [2.63], "Al1–Al(s)": [2.77, 2.78, 2.96, 3.02], "H2–Ti(s)": [1.83, 1.85], "H2–Al(s)": [1.84], "H3–Al(s)": [1.78]}, "own_bonds_Å": {"Al1–H3": 1.81, "Al1–I4": 2.53}, "bader_charge_e": -1.37, "bader_charges_e": {"Al1": 0.97, "H2": -0.83, "H3": -0.82, "I4": -0.7}, "work_function_eV": {"clean": 4.29, "with_it": 4.6}, "d_band_centre_of_the_bonded_atoms_when_clean_eV": 1.13, "largest_move_of_a_slab_atom_Å": 0.37, "wavenumbers_cm-1": "16 23 81 138 207 373 582 686 1019 1192 1319 1350", "poses_and_their_eV_above_it_on_the_structures_mesh": [["Al to 4 Al and 1 Ti; H to 1 Al and 2 Ti; H to 1 Al", 0.0], ["Al to 2 Al and 2 Ti; H to 1 Al and 1 Ti; H to 1 Al", 0.13], ["Al to 4 Al and 1 Ti; H to 1 Al (×2)", 0.17]], "structure_Å": "Al1 0.00 0.00 1.33; H2 -0.34 1.45 -0.20; H3 -1.26 1.21 1.82; I4 0.70 -1.03 3.54; Ti(s) 0.11 0.05 -1.30; Al(s) 2.30 1.43 0.01; Al(s) -2.12 1.46 0.28; Al(s) 2.28 -1.34 -0.02; Al(s) -1.97 -1.40 -0.03; Ti(s) 0.11 2.84 -1.35"}, "notes_on_the_results": {"doubts": ["It is 0.13 eV higher in rev-vdW-DF2 in the lowest pose found with no bond past the usual limit."]}, "run_times": ["a search for a fragment's poses with the learned potential PET-MAD (88 atoms): 220 s on 16 vCPUs (AMD EPYC).", "relaxations with a learned potential, and not DFT (88 atoms): 19 s on one shared H100.", "rev-vdW-DF2 relaxation of a slab, 7 runs (84 to 88 atoms): 24 to 253 s each on 16 vCPUs (AMD EPYC, Intel Xeon).", "rev-vdW-DF2 single point on a slab, with a search for lower electronic states, 3 runs (84 to 88 atoms): 22 to 439 s each on 16 vCPUs (AMD EPYC, Intel Xeon).", "r²SCAN+rVV10 single point on a slab, with a search for lower electronic states, 2 runs (84 to 88 atoms): 85 to 125 s each on 16 vCPUs (AMD EPYC).", "optB88-vdW single point on a slab, with a search for lower electronic states, 2 runs (84 to 88 atoms): 35 to 44 s each on 16 vCPUs (AMD EPYC).", "RPBE single point on a slab, with a search for lower electronic states, 2 runs (84 to 88 atoms): 26 to 192 s each on 16 vCPUs (AMD EPYC, Intel Xeon).", "rev-vdW-DF2 force constants of an adsorbate by finite differences in the DFT code (88 atoms): 277 s on 16 vCPUs (AMD EPYC)."]}